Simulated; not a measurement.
{"formula": "V2O3(SO4)2", "space_group": "P2_1/c", "property": "band gap", "method": {"name": "HSE06, without phonons or spin–orbit coupling, but for the values that name the coupling", "program": "dft", "known_error": "In our tests on 25 oxides of early transition metals to which it gave 2 to 4 eV, HSE06 missed the measured gap, mostly an edge of absorption, by 0.4 eV on average, and was usually too wide."}, "structure": {"cell": {"a": 9.889, "b": 9.01, "c": 9.525, "beta": 105.18}, "sites": [["V", "4e", 0.1689, 0.1292, 0.3582], ["V", "4e", 0.3221, 0.6253, 0.1219], ["S", "4e", 0.0265, 0.7146, 0.927], ["S", "4e", 0.3971, 0.5755, 0.7889], ["O", "4e", 0.0034, 0.5716, 0.8562], ["O", "4e", 0.025, 0.1598, 0.174], ["O", "4e", 0.042, 0.2297, 0.4518], ["O", "4e", 0.1785, 0.7448, 0.9897], ["O", "4e", 0.2507, 0.5153, 0.7484], ["O", "4e", 0.254, 0.6089, 0.2506], ["O", "4e", 0.2586, 0.0374, 0.5207], ["O", "4e", 0.2673, 0.2373, 0.8543], ["O", "4e", 0.409, 0.6773, 0.6701], ["O", "4e", 0.4307, 0.6481, 0.9292], ["O", "4e", 0.4923, 0.0506, 0.2834]], "relaxed_in": "r²SCAN", "starting_structure": "a measured one from the Crystallography Open Database"}, "values": {"band_gap_eV": 3.82, "gap_type": "direct", "valence_top_at": "Γ", "conduction_bottom_at": "Γ", "least_direct_gap_eV": 3.82, "band_gap_with_spin_orbit_eV": 3.82}, "ground_state": {"method": "r²SCAN", "program": "dft", "energy_above_hull_meV_per_atom": 0, "band_gap_eV": 2.51, "magnetic_order": "none"}, "notes_on_the_results": {"notes": ["Spin–orbit coupling doesn't change the gap in r²SCAN on this structure, and so is taken not to change HSE06's."]}, "run_times": {"this_property": ["HSE06 single point with band energies (60 atoms, 12 k-points, bands at 6 k-points): 76 s on 32 vCPUs (AMD EPYC).", "r²SCAN+SOC single point with band energies (60 atoms, 18 k-points, with a search for the band edges over many further k-points): 68 s on 16 vCPUs (AMD EPYC).", "Together these used 59 vCPU-minutes.", "Of these, the runs added for a study of the band edges with spin–orbit coupling (methods run: r²SCAN+SOC) used 18 vCPU-minutes.", "A calculation may also rest on runs that weren't added for it."]}}